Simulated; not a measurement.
{"formula": "LaSbTe", "space_group": "P4/nmm", "property": "Mössbauer parameters", "of": {"nucleus": "121Sb"}, "method": {"name": "r²SCAN+rVV10", "program": "dft", "known_error": "In our tests its isomer shifts missed 16 measured ones by 0.5 mm/s on average, and its quadrupole couplings missed 83 measured ones of various elements, three of them Sb's, by 10% in the median."}, "notes": ["The parameters are for atoms at rest. The coupling is eQVzz, for a tabulated quadrupole moment Q of −543 mb (Stone, IAEA, INDC(NDS)-0833, 2021).", "The isomer shift is against InSb, from the density at the nucleus by a straight line that is fitted to measured shifts. In our tests that line put InSb itself at +0.47 mm/s, and not at zero. How well it ranks similar crystals hasn't been tested.", "Spin–orbit coupling is left out, which can move the gradients at and beside Sb and Te. In our tests it moved some heavy elements' by next to nothing, and Bi's in Bi₂Se₃ by over half."], "structure": {"origin_choice": 2, "cell": {"a": 4.397, "c": 9.638}, "sites": [["La", "2c", 0.25, 0.25, 0.2774], ["Sb", "2a", 0.75, 0.25, 0], ["Te", "2c", 0.25, 0.25, 0.6273]], "relaxed_in": "r²SCAN+rVV10", "starting_structure": "a calculated one from the Materials Project"}, "values": {"sites": {"Sb": {"isomer_shift_mm_per_s": -1.2, "quadrupole_coupling_mm_per_s": 20.61, "Vzz_1e21_V_per_m2": -47.0, "asymmetry": 0, "Vzz_axis": "along c"}}}, "ground_state": {"method": "r²SCAN+rVV10", "program": "dft", "energy_above_hull_meV_per_atom": 0, "magnetic_order": "none"}, "notes_on_the_results": {"notes": ["By Löwdin's projections, Sb's valence shell holds 1.68 s and 3.38 p electrons, of which the p orbital along the axis of Vzz holds 1.42 electrons, and the two across it 0.98 each on average. These counts move charge from anions to cations, so they compare only between sites with like neighbours, and to about 0.03 electron. They can explain a change of tens of percent in a gradient, but no smaller one. In a few test crystals an s electron was worth about −19 mm/s of shift, and a p electron +1."]}, "run_times": {"this_property": ["r²SCAN+rVV10 single point with electric field gradients (6 atoms, 2,028 k-points): 13 s on 16 vCPUs (AMD EPYC).", "r²SCAN+rVV10 single point with electric field gradients (6 atoms, 1,000 k-points): 12 s on 4 vCPUs (AMD EPYC).", "r²SCAN+rVV10 single point (6 atoms, 486 k-points): 11 s on 4 vCPUs (AMD EPYC).", "Together these used 5.0 vCPU-minutes."]}}